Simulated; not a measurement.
{"formula": "CsCeAgS3", "space_group": "Cmcm", "property": "refractive index and optical absorption", "method": {"name": "r²SCAN+rVV10 by independent particles, moved to HSE06's gap, without excitons, local fields, phonons or spin–orbit coupling", "program": "dft", "known_error": "In our tests on 54 crystals with direct gaps over 1.2 eV, it missed the refractive index measured below the gap by 3% on average, while Abbe numbers were about a quarter too high, and absorption near the edge was often only half the measured."}, "notes": ["r²SCAN+rVV10 misplaces the f levels of Ce, so the transitions from or to them are unreliable.", "The onsets share the error of HSE06's gap. In our three tests on gaps that end in an empty f level, HSE06 without spin–orbit coupling lay 0 to 1.1 eV above the measured optical gap.", "Coordinates of k are in the reciprocal axes of the conventional cell.", "The remaining notes are on the crystal's structure and ground state.", "r²SCAN leaves the 4f electron of trivalent Ce at the Fermi level, which can make an insulator a metal. A partly filled 4f shell has several states in r²SCAN, and a calculation can end in one that is up to 0.1 eV per atom above the lowest.", "r²SCAN+rVV10 puts Cu's and Ag's filled d levels too high, so such a compound's gap is typically 0.6 to 1.1 eV too narrow, and can close."], "caution": "Some of these results are doubtful; see the notes after them.", "structure": {"cell": {"a": 4.149, "b": 15.026, "c": 10.567}, "sites": [["Cs", "4c", 0, 0.2589, 0.25], ["Ag", "4c", 0, 0.5428, 0.25], ["Ce", "4a", 0, 0, 0], ["S", "4c", 0, 0.9446, 0.25], ["S", "8f", 0, 0.3824, 0.5408]], "relaxed_in": "r²SCAN+rVV10", "starting_structure": "a calculated one, made by putting other elements into a structure from the Materials Project or the Crystallography Open Database and relaxing it with the learned potential PET-OMat"}, "values": {"refractive_index_at_long_wavelengths": 2.45, "electronic_permittivity": 6.0, "refractive_index_at_589_nm": 3.01, "refractive_index_at_589_nm_by_polarisation": {"along a": 3.15, "along b": 2.43, "along c": 3.38}, "birefringence_at_long_wavelengths": 0.34, "birefringence_at_589_nm": 0.953, "abbe_number": null, "onset_of_direct_absorption_at_1_per_μm_eV": 2.07, "onset_above_band_gap_eV": 0.23, "onset_of_direct_absorption_at_10_per_μm_eV": 2.28, "direct_absorption_at_589_nm_per_μm": 1.6, "efficiency_of_an_ideal_solar_cell_0.5_μm_thick_by_direct_absorption_percent": 18.4}, "ground_state": {"method": "r²SCAN+rVV10", "program": "dft", "energy_above_hull_meV_per_atom": 0, "magnetic_order": "none"}, "notes_on_the_results": {"notes": ["Every transition is moved up by 1.01 eV, which makes the least direct gap 2.03 eV, as in HSE06. The band gap in HSE06 is 1.83 eV, and without phonons nothing is absorbed between the two.", "The transition across r²SCAN+rVV10's least direct gap, at a point near k = (0, 0.98, 0.22), is weak: its Kane energy 2|p|²/m is 0.05 eV, as a mean over polarisations (0.00 along a, 0.01 along b and 0.14 along c). That is summed over the 2 transitions within about 0.03 eV of the lowest. The first transition at that point whose mean Kane energy is 1 eV or more lies 3.04 eV higher.", "Some polarisation reaches 1 per μm at 2.04 eV, and at 2.22 eV all of them do, a spread of 0.18 eV. By axis, it is first reached at 2.14 eV along a, 2.22 eV along b and 2.04 eV along c.", "Up to 9 eV, the mean ε₂, smoothed by 0.1 eV, has 5 peaks, of which the lowest in energy and the most prominent are 4.6 at 2.5 eV, 4.0 at 3.4 eV, 5.2 at 5.5 eV and 5.3 at 7.6 eV.", "Light of 589 nm lies above the direct gap, so the index there is the real part of a complex one, which we haven't tested and which can change fast with the wavelength. The mean index doesn't rise from 656 nm to 486, where it is 2.77 and 2.74, so it has no Abbe number.", "Sunlight (AM1.5G) offers 18.7 mA/cm² above the band gap of 1.83 eV, of which a film 500 nm thick on a mirror, with no reflection at its front, absorbs 13.1 by direct transitions. With only the radiative loss of a perfect absorber with that gap, a film's efficiency would be 18.4%.", "Spin–orbit coupling, which is left out, narrows the least direct gap by 0.14 eV, and may move the onsets by as much.", "The remaining notes are on the crystal's structure and ground state.", "Its Ce comes out tetravalent, with no moment, which is doubtful in a compound without N, O, F or Cl: in our tests Ce was trivalent in all 30 such compounds that had a gap and a measured structure, though most of their formulas ask for that. So the real crystal, if it exists, may have moments on Ce, and then a narrower gap or none, whatever the method's usual error."]}, "run_times": {"this_property": ["HSE06 single point with band energies (12 atoms, 81 k-points, bands at 9 k-points): 4.3 min on 16 vCPUs (AMD EPYC).", "r²SCAN+rVV10 single point with independent-particle optics (12 atoms, 81 k-points, 141 bands, k·p interpolation between the k-points): 2.2 min on 4 vCPUs (Intel Xeon).", "r²SCAN+rVV10 single point with independent-particle optics (12 atoms, 81 k-points, 1 k-point for the optics, 43 empty bands): 63 s on 4 vCPUs (Intel Xeon).", "Together these used 82 vCPU-minutes."]}}